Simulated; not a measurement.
{"formula": "Ti5NbGa3", "space_group": "P6_3/mcm", "property": "Bader charges", "method": {"name": "r²SCAN, with Bader's analysis of the density", "program": "our DFT code", "known_error": "In our tests on over 100 crystals, our DFT code's and VASP's mean charges of an element differed by 0.01 e in the median, and by about 0.3 e at most, in perchlorates, where our DFT code's match a calculation with all the electrons."}, "notes": ["Sites are numbered by element in the order of the structure's list, and are given only where an element's atoms differ by 0.05 e or more.", "A range is over the atoms of one site, which the magnetic order or its distortion makes unlike.", "A Bader charge is not an oxidation state: in a salt it's usually smaller, and in an alloy it also counts how the atoms share the space.", "Our own script averages the atoms' charges, and gives any maximum of the density on a bond between two like atoms of a non-metal or metalloid to those atoms.", "Electrons between the atoms, as in an electride, count as an atom's unless the density has a maximum there.", "The remaining notes are on the crystal's structure and ground state.", "r²SCAN can give a metal moments that are too large, or that the real one lacks, and can choose the wrong order."], "caution": "The crystal's structure or ground state is in some doubt; see the notes after the results.", "values": {"mean_charges_e": {"Ti": 0.9, "Nb": 0.14, "Ga": -1.54}, "charges_of_unlike_sites_e": {"Ti1": {"from": 0.72, "to": 0.8}, "Ti2": 0.99}, "mean_basin_volumes_Å3": {"Ti": 12.5, "Nb": 17.9, "Ga": 21.6}}, "structure": {"cell": {"a": 7.848, "c": 5.446}, "sites": [["Ti", "4d", "1/3", "2/3", 0], ["Ti", "6g", 0.3316, 0, 0.25], ["Nb", "2b", 0, 0, 0], ["Ga", "6g", 0.6643, 0, 0.25]], "relaxed_in": "r²SCAN", "starting_structure": "a calculated one from the Alexandria database"}, "ground_state": {"method": "r²SCAN", "program": "our DFT code", "energy_above_hull_meV_per_atom": 0, "magnetic_order": "ferromagnetic"}, "notes_on_the_results": {"notes": ["The remaining notes are on the crystal's structure and ground state.", "In its magnetic order, a distortion shifts atoms by up to 0.03 Å, which is averaged out in the structure that is given."]}, "run_times": {"this_property": ["Our DFT code, r²SCAN single point with Bader charges (18 atoms, 324 k-points, spin-polarised): 81 s on 16 vCPUs (AMD EPYC)."]}}